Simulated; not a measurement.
{"formula": "Sn4(PO4)3", "space_group": "R3c", "property": "band gap", "method": {"name": "HSE06, without phonons or spin–orbit coupling", "program": "dft", "known_error": "In our tests HSE06 and r²SCAN disagreed on which magnets are half-metals, as on Co₂MnSi and Co₂FeSi, and we have no test of one spin's gap against measurement."}, "notes": ["HSE06 exaggerates a metal's splitting of the spins, and can make a half-metal of one that really has no such gap, or no moments.", "The calculation keeps the crystal's symmetry, so it could miss a gap that needs orbitals or charges to order, or atoms to pair.", "The remaining notes are on the crystal's structure and ground state.", "Without a U, r²SCAN can turn an insulating oxide or halide with moments into a metal.", "r²SCAN can give a metal moments that are too large, or that the real one lacks, and can choose the wrong order."], "caution": "The crystal's structure or ground state is in some doubt; see the notes after the results.", "values": {"band_gap_eV": 0.0, "gap_of_one_spin_eV": 5.05}, "structure": {"cell": {"a": 9.563, "c": 24.695}, "sites": [["Sn", "6a", 0, 0, 0], ["Sn", "18b", 0.0682, 0.4855, 0.025], ["P", "18b", 0.1324, 0.3419, 0.2321], ["O", "18b", 0.0258, 0.1891, 0.5511], ["O", "18b", 0.0309, 0.4481, 0.3535], ["O", "18b", 0.1229, 0.4092, 0.9041], ["O", "18b", 0.1323, 0.3446, 0.7868]], "relaxed_in": "r²SCAN", "starting_structure": "a calculated one from the Materials Project"}, "ground_state": {"method": "r²SCAN", "program": "dft", "energy_above_hull_meV_per_atom": 109, "band_gap_eV": 0.0, "band_gap_with_spin_orbit_eV": 0.0, "magnetic_order": "ferromagnetic", "kind_of_order_is_decided_in_this_method": false}, "notes_on_the_results": {"notes": ["It is a half-metal in HSE06: the majority spin has a gap of 5.05 eV, with the Fermi level about 0.6 eV above the gap's lower edge.", "In r²SCAN it is a half-metal too.", "The remaining notes are on the crystal's structure and ground state.", "Another structure of this formula, one from the Materials Project in space group P6_3, lies 22 meV per atom below the crystal.", "The magnetic order is undecided, since a rougher run with opposed spins, which are slight within the atomic spheres, ended near or below parallel spins and wasn't followed up.", "The ground state's Fermi level lies about 0.1 eV below a gap of about 4.0 eV, with 2 holes between them for every 38 atoms."]}, "run_times": {"this_property": ["HSE06 single point with band energies (38 atoms, 3×3×3 k-mesh, bands at 5 k-points, spin-polarised): 3.8 min on 32 vCPUs (Intel Xeon)."]}}